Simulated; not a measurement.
{"film": "Mo", "face": "Mo(321)", "precursor": "MoO2(acac)2", "co_reactants": ["H2O"], "abbreviations": {"Hacac": "acetylacetone (enol), C5H8O2", "acac": "acetylacetonate, C5H7O2"}, "about": "A calculated cycle of thermal atomic layer deposition (ALD), in growth on one face of the film itself, so it says nothing of nucleation on another material. Its values are calculated, and use a measurement only where they say so. The precursor and the process may never have been tried, and volatility wasn't calculated. * marks an adsorbed species, (g) a gas and (s) a solid. Formulas show which atoms are joined, and no multiple bonds.", "caveat": "In rev-vdW-DF2's tests of this slab with Cl, CO and an adatom, a finer k-mesh than the energies' moved an energy of adsorption by up to 0.02 eV (0.9%), a wider cell (where the site was the same) by 0.010 eV (0.5%), and more held layers by 0.007 eV (0.4%), where the percentages are of those energies' mean size.", "series": ["Thermal ALD on Mo(321) with H2O, in which the metal's precursor changes", "Thermal ALD on Mo(321) from MoO2(acac)2, in which the co-reactant changes", "Thermal ALD from MoO2(acac)2 and H2O, in which the film or its face changes"], "conditions": "MoO2(acac)2 at 10 Pa for 2 s, then H2O at 100 Pa for 10 s, each followed by 5 s in vacuum.", "method": {"slab": "The slab was cut from the crystal at rev-vdW-DF2's lattice (a = 3.149 Å), and is 8.2 Å thick, with its lowest 45% of atoms held. It has narrow (110) terraces, between close-packed steps.", "dft": "Plane-wave PAW DFT in our DFT code. Each adsorbed fragment and each step was calculated alone on a slab about 11 to 14 Å wide. Learned potentials proposed poses and paths, and rev-vdW-DF2 gave the structures and the adsorbates' harmonic vibrations. r²SCAN+rVV10, optB88-vdW and RPBE are single points on those. optB88-vdW is close kin to rev-vdW-DF2, so their agreement shows little. RPBE has no dispersion, and can leave a molecule unbound on those structures, which acts as a false barrier to its landing, so its kinetics means little for bulky precursors.", "network": "The steps were listed by rule: the loss of each ligand, the scissions of small fragments, chosen transfers of H and of ligands, and the ways to volatile products. A step outside that list may be faster. A metal complex or silane that any of our cycles doses is taken only in the pose in which it lands, even where a step makes it on the face. Some have a form that is lower by 0.2 to about 2 eV, so such a step can be far too slow. A larger ligand breaks down only by the one or two routes that a rough search with the learned potential PET-MAD found easiest, and takes H in one order. That choice matters: for one Ru precursor, adding other cycles' carbon fragments cut the growth 7 to 600 times, and the precursor's own deposition thousands of times.", "rates": "Harmonic transition-state theory, on the adsorbates' own modes less a saddle's lowest, with those under 50 cm⁻¹ raised to that, and ideal gases with their full entropy. There's no tunnelling, and equivalent paths count once. Diffusion and a molecule's landing in its adsorbed state are assumed to have no barrier. An atom joins or leaves a solid, with no barrier, as a bare adatom. On a flat face a lone one usually lies well above the solid, so the last ligand may leave more easily at a real step or island. A metal atom can also do so with one of the face's O, as at a kink, and in a further run with one halogen. Either can give etching, which may or may not be real. Where DFT's layers of a compound film's own elements, or of Al or Zn, gather into islands, atoms also pass straight between those and the solids, which can speed etching as well as growth, though a step's values are a lone adatom's. Other atoms first have to leave theirs.", "simulation": "Our own mean-field rate equations, with 15 sites a nm² and nothing fitted to measurements, ran from the clean face for up to 100 cycles. Residues can go on building up for thousands, so even a growth that isn't marked as still changing may later fall, or stop. By-products never return, one with a metal, Si or B but no C or H leaves no faster than its vapour pressure in that functional allows (where it isn't also a reactant, and the calculated solids and 100 Pa of O2 can make it up; RPBE's is often many powers of ten above the others', and can give false etching), and the face keeps its structure. In a cycle, residues stay on top and block the face, and a solid that their chemical potentials favour is only noted. The precursor was also run by itself, on the steps that all its cycles on this face share, and once more with its metal's carbides, nitrides, oxides and phosphides free to grow and one atomic layer of the film within reach. Any carbon of its own can also become graphite, with no barrier, in a third such run, and in no other. In those three its own O, and its N except on a nitride, are crowded as its other fragments are. No other solid has a surface of its own, so the model can miss the growth of an oxide that ends a real window. The cycles ended sooner only where they repeated exactly, or were very slow to integrate. Any others are marked as still changing if their deposit varied by over 5% plus 0.005 atoms a nm² in the last 30, unless they swing. A swing's mean can depend on the time steps. Bare foreign adatoms that are under 1e-20 a site name no solid, unless the face also holds islands of them, or bare carbon chains.", "crowding": "A fragment's binding weakens as in DFT's layers of it, or of one with the same two or more atoms other than H, and steeply beyond the densest, which a small cell can make too sharp for a large ligand. Any other, and NH3, is raised by the layer's spreading pressure times its van der Waals footprint, and if it's volatile by at most its binding. Any attraction in DFT's layers is left out, unless single atoms gather into islands. A gas with a calculated vapour pressure counts as volatile above 1e-4 Pa, a sharp switch that can itself start or stop the growth. Only this cycle's own layers lend their curves, so another cycle on this face may crowd the same fragment differently. A molecule that may lie on top of the layer takes almost no room, so one that evaporates slowly can pile up past a layer. A metal complex's saddle is raised as its reactants are, and any other by the mean of its two sides. There are no hydrogen bonds between unlike species, so NH3 and H2O are hindered too much. In 5678 of our rev-vdW-DF2 calculations of a fragment or a saddle in a layer of another, made after this rule was chosen, the mean rise was 0.52 eV, and 0.80 eV by this rule, whose mean error was 0.50 eV (77% of the rises' mean size). 40% of those layers were of O, CO, Cl or F, and 75% on pure metals. A full layer can jam, since a step's products need their whole size in it, which can give a false lack of growth. Growth can be very sensitive to those sizes: making one residue 7% smaller cut one cycle's a hundredfold, and giving fragments that differ only in H their own sizes, in place of one, moved some onsets by over 200 K, in several functionals alike. The model also assumes that H crowds only H, that bare metal atoms crowd only each other, that a co-reactant's own O, N, halogen, Si, B, Al or Zn species crowd only each other (but for O beside a halide or oxide precursor), and that all the rest crowd each other. In DFT's layers those groups do crowd each other. The assumption stands in for a real layer's defects and for reactions on top of it, so the groups' amounts can add up to more than a real face holds. One further run has a single group. Where a layer was calculated in two cells, and its lone fragment binds more strongly in the wider one than in the narrower, that gain is left out, as is any smaller repulsion."}, "checks_against_measurements": ["This model missed our pass mark against published processes (70% of each outcome right, and temperatures within 50 K, better than guessing their median and 75% in order). So did an earlier version, whose cases guided its changes. It ran at its own doses, on flat faces, and is fitted to no case, but wasn't built blind to any. Growth counted, self-limited or not, at any temperature that the paper tried, unless one foreign solid stayed favoured. The figures are rev-vdW-DF2's. Its new cases are too few for a pass. Of 6 processes that grew the metal, it grew it in 3, but all of those are just old cases with one more dose. In 6 that grew an oxide or a nitride, it grew no metal, but nothing else either. For 7 precursors, its temperatures of decomposition were a mean 219 K from the published ones (42% of the absolute temperature; +162 K with its sign), or 120 K (23%; +40 K) if their carbon can become graphite, against 85 K for guessing their median. Many of the published ones are only upper bounds, and one is disputed. On the old cases, which are no test of the changes, it grew the metal in 19 of the 24 that did (RPBE in 4, and rev-vdW-DF2 in 2 if every adsorbate crowds every other), and wrongly in 3 of the 11 that didn't. It was off by 78 K (16%; +58 K) in 18 lowest reported temperatures of growth, against 47 K for guessing, and by 267 K (50%; +255 K) in 8 of decomposition, or 126 K (24%; +37 K) with graphite, against 86 K. Temperatures outside 50 to 650 °C count as those ends, and without graphite 9 of the 15 precursors didn't decompose below 650 °C. Most of the processes that grew the metal burn the ligands of Ru, Rh or Ir, and none confirms the model's growth from a chloride, or of a silicide or an aluminide.", "Against the tabulated enthalpies of 26 whole reactions of 12 precursors (halides, carbonyls and RuO₄), for each molecule of precursor, the mean absolute error was 1.57 eV (47% of the mean size) in rev-vdW-DF2, 1.59 (47%) in r²SCAN+rVV10, 1.94 (57%) in optB88-vdW and 1.76 (52%) in RPBE. Every one was too far uphill in every method, so the methods' spread doesn't show this error. VASP repeated three of them in all but RPBE, and was a further 0.05 to 0.36 eV uphill (2% to 13% of the error). In rev-vdW-DF2, 93 differences between them of over 0.3 eV (5.1 on average) were 15% off, and 95% had the right sign. So rev-vdW-DF2 missed our pass mark (0.5 eV and 15%). For 3 that burn two precursors' ligands, the mean absolute error was 5.53 eV (8.9% of the mean size) in rev-vdW-DF2, 4.46 (7.1%) in r²SCAN+rVV10, 5.67 (9.1%) in optB88-vdW and 4.88 (7.8%) in RPBE. So rev-vdW-DF2 missed our pass mark (the same).", "Against 15 barriers of small molecules on Ru, Rh, Ir and NiAl, derived from measurements (three are those of functionals that match molecular beams, one of them RPBE), the mean absolute error was 0.41 eV (46% of the mean size) in rev-vdW-DF2, 0.50 (55%) in r²SCAN+rVV10, 0.35 (39%) in optB88-vdW and 0.16 (18%) in RPBE. On average rev-vdW-DF2 put the 7 from the gas 0.56 eV (77%) too low, the 5 splittings on the surface 0.29 eV (31%) too low and the 3 recombinations 0.28 eV (22%) too high. In rev-vdW-DF2, 29 differences between them of over 0.2 eV (0.87 on average) were 58% off, and 86% had the right sign. So rev-vdW-DF2 missed our pass mark (0.2 eV and 25%, with differences under 50% off and 85% right in sign). RPBE met it. Trends between faces are barely tested. No measured case had a halogen, a precursor or a large ligand, or was on Mo or a silicide.", "Against 9 binding energies of H, O and small molecules on Ru, Rh and Ir, derived from measurements, the mean absolute error was 0.33 eV (29% of the mean size) in rev-vdW-DF2, 0.49 (43%) in r²SCAN+rVV10, 0.33 (29%) in optB88-vdW and 0.29 (25%) in RPBE. In rev-vdW-DF2, all of them were too strong. RPBE's error is mostly that of NH₃ and two alkanes, which it binds too weakly or not at all. In rev-vdW-DF2, 7 differences between them of over 0.2 eV (0.61 on average) were 25% off, and 100% had the right sign. So rev-vdW-DF2 missed our pass mark (0.2 eV and 25%, with differences under 50% off and 85% right in sign). Trends between faces are barely tested. No measured case had a halogen, a precursor or a large ligand, or was on Mo or a compound."], "this_network": {"fragments": 92, "steps": {"with a saddle": 172, "with no saddle on their lowest proposed path": 5, "with an estimated top": 5}, "layers": 11}, "how_steps_are_given": "Each functional's list is the reaction energy and the barrier (electronic, in eV), and log10 of the rate constant per second at 200, 300 and 400 °C. All are for the bare face, and count from reactants that lie apart, so crowding changes them. A rate is the constant times each reactant's coverage, and a landing's is for one site at its dose's pressure. The bonds and the prefactor are rev-vdW-DF2's, and the prefactor goes with the electronic barrier at 300 °C. The lists of fastest steps rank only scissions, chosen transfers and desorption, and not additions or most other reverse steps, which may be faster.", "cycle": {"simulation": "rev-vdW-DF2's at 400 °C", "outcome": "no growth of Mo, with solid MoO2 favoured", "route": "A closed route for one unit of film, which doesn't run at any useful rate. It's pieced together from the commonest steps in any of that simulation's cycles, with a preference for taking up a co-reactant and for ordinary by-products.", "net": {"reaction": "MoO2(acac)2(g) + 3 H2O(g) → Mo(s) + 7/2 C2H4(g) + 3 HCHO(g) + 3 O2(g)", "electronic energy, and free energy at 200, 300 and 400 °C with each gas at 1 bar, in eV": {"rev-vdW-DF2": [19.53, 14.71, 13.84, 12.98], "r²SCAN+rVV10": [20.12, 15.3, 14.43, 13.57], "optB88-vdW": [19.57, 14.75, 13.88, 13.02], "RPBE": [17.5, 12.68, 11.81, 10.95]}, "agreement": "The functionals agree on the sign at 300 °C, where they differ by up to 2.62 eV, or 19% of its mean size.", "by_other_methods": {"about": "Enthalpy at 298 K, partly from measurement. The gases and the solid's free atoms are in each method, in Gaussians, with rev-vdW-DF2's vibrations. The atoms condense by their elements' measured enthalpies of sublimation (CRC Handbook, 2000), and a compound forms from its elements in rev-vdW-DF2. It has no spin–orbit coupling, whose lowering of a heavy atom would put deposition further downhill. No rate or simulation uses it. Against the tabulated enthalpies of 12 reductions of gaseous halides and oxides by H₂, the mean absolute error was 0.46 eV (20% of the mean size) in ωB97M-V, 0.55 (23%) in ωB97M(2) and 0.35 (15%) in CCSD(T). So ωB97M-V missed our pass mark (0.5 eV and 15%). On the 26 reactions by which the slabs' methods were checked, the mean absolute error was 0.72 eV (21% of the mean size) in ωB97M-V, 0.85 (25%) in ωB97M(2) and 0.32 (9.4%) in CCSD(T). On the 3 that burn ligands, the mean absolute error was 1.68 eV (2.7% of the mean size) in ωB97M-V, 1.68 (2.7%) in ωB97M(2) and 0.32 (2.1%) in CCSD(T) (on the 1 that gave a value). No scored case had Rh or Ir.", "enthalpy_at_25_°C_eV": {"CCSD(T)": 18.51, "ωB97M-V": 17.96, "ωB97M(2)": 18.88}}}, "doses": [{"dose": "MoO2(acac)2", "sum": "MoO2(acac)2(g) → Mo(s) + 7/2 C2H4(g) + 3 C* + 6 O*", "steps": [{"step": "MoO2(acac)2(g) → MoO2(acac)2*", "rev-vdW-DF2": [-7.17, 0.0, 3.7, 3.6, 3.6], "r²SCAN+rVV10": [-8.0, 0.0, 3.7, 3.6, 3.6], "optB88-vdW": [-6.97, 0.0, 3.7, 3.6, 3.6], "RPBE": [-3.54, 0.0, 3.7, 3.6, 3.6]}, {"step": "MoO2(acac)2* → MoO2(acac)* + acac*", "note": "Its lowest proposed path had no saddle. Any further barrier is the height of a pose on that path over the lowest one.", "rev-vdW-DF2": [-1.91, 7.7, 8.7, 9.4], "r²SCAN+rVV10": [-2.15, 0.55, 6.6, 7.8, 8.7], "optB88-vdW": [-1.71, 0.23, 10.0, 10.6, 11.1], "RPBE": [-1.48, 0.0, 13.0, 13.1, 13.1], "log10_prefactor": 12.6}, {"step": "MoO2(acac)* → MoO(acac)* + O*", "rev-vdW-DF2": [-0.87, 0.28, 9.9, 10.5, 10.8], "r²SCAN+rVV10": [-0.92, 0.32, 9.6, 10.2, 10.6], "optB88-vdW": [-0.94, 0.25, 10.2, 10.7, 11.0], "RPBE": [-0.99, 0.11, 11.8, 12.0, 12.1], "bonds_at_the_saddle": "Mo–O 2.62 Å", "log10_prefactor": 13.0}, {"step": "MoO(acac)* → MoO* + acac*", "rev-vdW-DF2": [0.17, 0.67, 6.0, 7.3, 8.2], "r²SCAN+rVV10": [0.23, 0.77, 4.9, 6.4, 7.4], "optB88-vdW": [0.18, 0.54, 7.3, 8.4, 9.2], "RPBE": [-0.06, 0.21, 10.9, 11.4, 11.7], "bonds_at_the_saddle": "Mo–C 3.02 Å", "log10_prefactor": 13.2}, {"step": "acac* → CH3C(O)CHC(CH2)O* + H*", "times": "2", "rev-vdW-DF2": [-0.64, 0.38, 10.0, 10.5, 10.9], "r²SCAN+rVV10": [-0.77, 0.36, 10.1, 10.6, 11.0], "optB88-vdW": [-0.58, 0.42, 9.6, 10.2, 10.6], "RPBE": [-0.47, 0.53, 8.4, 9.2, 9.8], "bonds_at_the_saddle": "C–H 1.46 Å", "log10_prefactor": 13.8}, {"step": "CH3C(O)CHC(CH2)O* → CH2C(O)CHC(CH2)O* + H*", "times": "2", "rev-vdW-DF2": [-0.37, 0.55, 7.9, 8.8, 9.3], "r²SCAN+rVV10": [0.56, 7.8, 8.6, 9.2], "optB88-vdW": [-0.36, 0.6, 7.4, 8.3, 9.0], "RPBE": [-0.2, 0.75, 5.7, 6.9, 7.8], "bonds_at_the_saddle": "C–H 1.46 Å", "log10_prefactor": 13.6}, {"step": "CH2C(O)CHC(CH2)O* → CH2C(O)CHC(CH)O* + H*", "times": "2", "rev-vdW-DF2": [-0.73, 0.47, 9.5, 10.0, 10.5], "r²SCAN+rVV10": [-0.85, 0.46, 9.6, 10.2, 10.6], "optB88-vdW": [-0.66, 0.58, 8.3, 9.1, 9.6], "RPBE": [-0.54, 0.72, 6.8, 7.8, 8.6], "bonds_at_the_saddle": "C–H 1.56 Å", "log10_prefactor": 14.2}, {"step": "CH2C(O)CHC(CH)O* → CH2C(O)CHC(C)O* + H*", "times": "2", "rev-vdW-DF2": [-0.62, 0.3, 10.9, 11.4, 11.7], "r²SCAN+rVV10": [-0.69, 0.31, 10.8, 11.2, 11.5], "optB88-vdW": [-0.65, 0.33, 10.5, 11.0, 11.4], "RPBE": [-0.66, 0.32, 10.7, 11.2, 11.5], "bonds_at_the_saddle": "C–H 1.50 Å", "log10_prefactor": 14.0}, {"step": "CH2C(O)CHC(C)O* → CH2C(O)CC(C)O* + H*", "times": "2", "rev-vdW-DF2": [-0.05, 1.07, 3.6, 5.3, 6.5], "r²SCAN+rVV10": [-0.11, 1.12, 3.1, 4.9, 6.1], "optB88-vdW": [0.12, 1.28, 1.3, 3.4, 4.9], "RPBE": [0.12, 1.29, 1.2, 3.3, 4.8], "bonds_at_the_saddle": "C–H 1.61 Å", "log10_prefactor": 14.7}, {"step": "CH2C(O)CC(C)O* → CHC(O)CC(C)O* + H*", "times": "2", "rev-vdW-DF2": [-0.58, 0.39, 10.1, 10.7, 11.0], "r²SCAN+rVV10": [-0.66, 0.4, 10.0, 10.6, 11.0], "optB88-vdW": [-0.6, 0.44, 9.6, 10.2, 10.7], "RPBE": [-0.62, 0.4, 10.0, 10.5, 10.9], "bonds_at_the_saddle": "C–H 1.54 Å", "log10_prefactor": 14.1}, {"step": "CHC(O)CC(C)O* → CC(O)CC(C)O* + H*", "times": "2", "rev-vdW-DF2": [0.08, 0.91, 5.1, 6.5, 7.5], "r²SCAN+rVV10": [0.01, 0.92, 5.0, 6.4, 7.5], "optB88-vdW": [0.08, 1.01, 4.1, 5.7, 6.8], "RPBE": [0.03, 0.98, 4.4, 6.0, 7.1], "bonds_at_the_saddle": "C–H 1.64 Å", "log10_prefactor": 14.6}, {"step": "CC(O)CC(C)O* → CC(C)O* + CCO*", "times": "2", "rev-vdW-DF2": [-0.15, 1.2, 1.5, 3.7, 5.2], "r²SCAN+rVV10": [-0.18, 1.2, 1.6, 3.7, 5.2], "optB88-vdW": [-0.11, 1.28, 0.7, 2.9, 4.5], "RPBE": [-0.25, 1.19, 1.7, 3.8, 5.3], "bonds_at_the_saddle": "C–C 2.17 Å", "log10_prefactor": 14.2}, {"step": "CC(C)O* → CCO* + C*", "times": "2", "rev-vdW-DF2": [-0.25, 1.03, 3.2, 5.0, 6.3], "r²SCAN+rVV10": [-0.33, 1.06, 2.8, 4.7, 6.1], "optB88-vdW": [-0.31, 1.03, 3.2, 5.0, 6.3], "RPBE": [-0.34, 0.98, 3.7, 5.5, 6.7], "bonds_at_the_saddle": "C–C 2.15 Å", "log10_prefactor": 14.1}, {"step": "CCO* → C2* + O*", "times": "4", "rev-vdW-DF2": [-1.62, 0.27, 10.2, 10.7, 11.1], "r²SCAN+rVV10": [-1.78, 0.3, 10.0, 10.5, 10.9], "optB88-vdW": [-1.64, 0.26, 10.4, 10.8, 11.1], "RPBE": [-1.56, 0.29, 10.0, 10.5, 10.9], "bonds_at_the_saddle": "C–O 1.71 Å", "log10_prefactor": 13.1}, {"step": "C2* + H* → CHC*", "times": "7/2", "rev-vdW-DF2": [0.21, 0.93, 3.1, 4.8, 6.0], "r²SCAN+rVV10": [0.31, 1.04, 2.0, 3.9, 5.2], "optB88-vdW": [0.24, 1.0, 2.4, 4.3, 5.6], "RPBE": [0.24, 1.01, 2.3, 4.1, 5.5], "bonds_at_the_saddle": "C–H 1.43 Å", "log10_prefactor": 13.0}, {"step": "CHC* + H* → C2H2*", "times": "7/2", "rev-vdW-DF2": [0.31, 1.02, 2.6, 4.5, 5.8], "r²SCAN+rVV10": [0.37, 1.12, 1.6, 3.6, 5.1], "optB88-vdW": [0.28, 1.07, 2.1, 4.0, 5.4], "RPBE": [0.19, 1.08, 2.0, 4.0, 5.4], "bonds_at_the_saddle": "C–H 1.55 Å", "log10_prefactor": 13.4}, {"step": "C2H2* + H* → CH2CH*", "times": "7/2", "rev-vdW-DF2": [0.92, 1.18, 0.4, 2.6, 4.2], "r²SCAN+rVV10": [1.03, 1.29, -0.8, 1.6, 3.3], "optB88-vdW": [0.97, 1.21, 0.1, 2.3, 3.9], "RPBE": [1.12, 1.22, -0.1, 2.2, 3.8], "bonds_at_the_saddle": "C–H 1.39 Å", "log10_prefactor": 13.0}, {"step": "CH2CH* + H* → C2H4*", "times": "7/2", "rev-vdW-DF2": [0.48, 1.06, 2.2, 4.1, 5.5], "r²SCAN+rVV10": [0.56, 1.17, 1.0, 3.2, 4.7], "optB88-vdW": [0.49, 1.11, 1.6, 3.7, 5.1], "RPBE": [0.5, 1.12, 1.5, 3.6, 5.1], "bonds_at_the_saddle": "C–H 1.57 Å", "log10_prefactor": 13.4}, {"step": "C2H4* → C2H4(g)", "times": "7/2", "rev-vdW-DF2": [1.82, 1.82, -2.4, 1.0, 3.4], "r²SCAN+rVV10": [2.09, 2.09, -5.3, -1.4, 1.4], "optB88-vdW": [1.61, 1.61, -0.3, 2.8, 4.9], "RPBE": [0.79, 0.79, 8.5, 10.0, 11.1], "log10_prefactor": 17.0}, {"step": "C2* → 2 C*", "times": "1/2", "rev-vdW-DF2": [0.3, 1.63, -3.6, -0.7, 1.4], "r²SCAN+rVV10": [0.34, 1.74, -4.8, -1.6, 0.6], "optB88-vdW": [0.32, 1.66, -3.9, -0.9, 1.2], "RPBE": [0.36, 1.64, -3.7, -0.7, 1.4], "bonds_at_the_saddle": "C–C 1.97 Å", "log10_prefactor": 13.6}, {"step": "MoO* → Mo(s) + O*, as at a kink, with no saddle by assumption", "reaction_energy_eV": {"rev-vdW-DF2": -0.34, "r²SCAN+rVV10": -0.37, "optB88-vdW": -0.3, "RPBE": -0.28}}]}, {"dose": "H2O", "sum": "3 H2O(g) + 3 C* + 6 O* → 3 HCHO(g) + 3 O2(g)", "steps": [{"step": "H2O(g) → H2O*", "times": "3", "rev-vdW-DF2": [-0.85, 0.0, 5.3, 5.2, 5.2], "r²SCAN+rVV10": [-0.98, 0.0, 5.3, 5.2, 5.2], "optB88-vdW": [-0.85, 0.0, 5.3, 5.2, 5.2], "RPBE": [-0.47, 0.0, 5.3, 5.2, 5.2]}, {"step": "H2O* + O* → 2 OH*", "times": "3", "note": "Its lowest proposed path had no saddle. Any further barrier is the height of a pose on that path over the lowest one.", "rev-vdW-DF2": [-0.94, 0.0, 12.7, 12.5, 12.3], "r²SCAN+rVV10": [-1.05, 0.0, 12.7, 12.5, 12.3], "optB88-vdW": [-0.99, 0.0, 12.7, 12.5, 12.3], "RPBE": [-1.0, 0.22, 9.8, 10.1, 10.3], "log10_prefactor": 12.5}, {"step": "OH* → H* + O*", "times": "6", "rev-vdW-DF2": [-0.78, 0.82, 5.7, 7.0, 7.9], "r²SCAN+rVV10": [-0.85, 0.89, 4.9, 6.3, 7.3], "optB88-vdW": [-0.78, 0.89, 5.0, 6.4, 7.3], "RPBE": [-0.66, 1.02, 3.6, 5.2, 6.3], "bonds_at_the_saddle": "O–H 1.29 Å", "log10_prefactor": 14.1}, {"step": "C* + H* → CH*", "times": "3", "rev-vdW-DF2": [0.18, 0.94, 3.4, 5.2, 6.4], "r²SCAN+rVV10": [0.26, 1.04, 2.5, 4.4, 5.7], "optB88-vdW": [0.19, 0.99, 3.0, 4.8, 6.1], "RPBE": [0.2, 0.96, 3.2, 5.0, 6.2], "bonds_at_the_saddle": "C–H 1.55 Å", "log10_prefactor": 13.5}, {"step": "CH* + H* → CH2*", "times": "3", "rev-vdW-DF2": [0.69, 1.02, 2.3, 4.2, 5.5], "r²SCAN+rVV10": [0.7, 1.11, 1.3, 3.4, 4.8], "optB88-vdW": [0.67, 1.08, 1.6, 3.6, 5.0], "RPBE": [0.59, 1.07, 1.8, 3.8, 5.1], "bonds_at_the_saddle": "C–H 1.46 Å", "log10_prefactor": 13.1}, {"step": "CH2* + O* → HCHO*", "times": "3", "rev-vdW-DF2": [1.31, 1.53, -4.1, -1.2, 0.9], "r²SCAN+rVV10": [1.45, 1.71, -5.9, -2.7, -0.4], "optB88-vdW": [1.3, 1.55, -4.2, -1.3, 0.8], "RPBE": [1.28, 1.72, -6.1, -2.8, -0.5], "bonds_at_the_saddle": "C–O 1.71 Å", "log10_prefactor": 12.3}, {"step": "HCHO* → HCHO(g)", "times": "3", "rev-vdW-DF2": [2.52, 2.52, -9.2, -4.6, -1.4], "r²SCAN+rVV10": [2.84, 2.84, -12.5, -7.4, -3.8], "optB88-vdW": [2.46, 2.46, -8.5, -4.0, -0.9], "RPBE": [1.75, 1.75, -1.0, 2.2, 4.4], "log10_prefactor": 17.6}, {"step": "2 O* → O2*, with no saddle by assumption", "times": "3", "note": "Many starts of O2* fell apart as they relaxed on the learned potential PET-MAD, so the simulation lets it split and rejoin with no saddle, beside any path that has one. DFT didn't test that.", "reaction_energy_eV": {"rev-vdW-DF2": 4.68, "r²SCAN+rVV10": 4.94, "optB88-vdW": 4.68, "RPBE": 4.44}}, {"step": "O2* → O2(g)", "times": "3", "rev-vdW-DF2": [3.82, 3.82, -23.7, -16.7, -11.8], "r²SCAN+rVV10": [3.92, 3.92, -24.7, -17.6, -12.6], "optB88-vdW": [3.86, 3.86, -24.1, -17.1, -12.1], "RPBE": [3.13, 3.13, -16.4, -10.7, -6.7], "log10_prefactor": 16.9}]}]}, "competing_reactions": {"fastest_steps_of_each_reactant_and_ligand": {"MoO2(acac)2*": [{"step": "MoO2(acac)2* → MoO(acac)2* + O*", "rev-vdW-DF2": [-1.41, 0.14, 10.9, 11.1, 11.3], "r²SCAN+rVV10": [-1.65, 0.14, 10.8, 11.1, 11.3], "optB88-vdW": [-1.26, 0.15, 10.8, 11.0, 11.2], "RPBE": [-0.81, 0.15, 10.7, 11.0, 11.2], "bonds_at_the_saddle": "Mo–O 3.33 Å", "log10_prefactor": 12.3}, {"step": "MoO2(acac)2* → MoO2(acac)* + acac*", "values": "as above"}, {"step": "MoO2(acac)2* → MoO2(CH3C(O)CHC(CH2)O)(acac)* + H*", "rev-vdW-DF2": [-1.48, 0.59, 7.7, 8.6, 9.3], "r²SCAN+rVV10": [-1.71, 0.5, 8.6, 9.4, 9.9], "optB88-vdW": [-1.28, 0.62, 7.3, 8.3, 9.1], "RPBE": [-0.7, 0.42, 9.5, 10.1, 10.6], "bonds_at_the_saddle": "C–H 1.40 Å", "log10_prefactor": 13.8}, {"step": "MoO2(acac)2* → MoO2(acac)2(g)", "rev-vdW-DF2": [7.17, 7.17, -55.4, -41.9, -32.5], "r²SCAN+rVV10": [8.0, 8.0, -64.3, -49.3, -38.8], "optB88-vdW": [6.97, 6.97, -53.3, -40.2, -31.0], "RPBE": [3.54, 3.54, -16.8, -10.0, -5.3], "log10_prefactor": 21.1}], "H2O*": [{"step": "H2O* + O* → 2 OH*", "values": "as above"}, {"step": "H2O* → OH* + H*", "rev-vdW-DF2": [-1.72, 0.36, 10.4, 10.7, 11.0], "r²SCAN+rVV10": [-1.91, 0.39, 10.0, 10.4, 10.7], "optB88-vdW": [-1.76, 0.38, 10.2, 10.5, 10.8], "RPBE": [-1.67, 0.54, 8.5, 9.2, 9.7], "bonds_at_the_saddle": "O–H 1.29 Å", "log10_prefactor": 13.9}, {"step": "acac* + H2O* → Hacac* + OH*", "rev-vdW-DF2": [0.41, 8.5, 9.1, 9.5], "r²SCAN+rVV10": [-0.54, 0.4, 8.6, 9.2, 9.6], "optB88-vdW": [-0.53, 0.39, 8.7, 9.3, 9.7], "RPBE": [-0.65, 0.57, 6.8, 7.7, 8.3], "bonds_at_the_saddle": "O–H 1.22 Å, O–H 1.27 Å", "log10_prefactor": 12.7}, {"step": "H2O* → H2O(g)", "rev-vdW-DF2": [0.85, 0.85, 6.8, 8.2, 9.1], "r²SCAN+rVV10": [0.98, 0.98, 5.4, 7.1, 8.2], "optB88-vdW": [0.85, 0.85, 6.8, 8.2, 9.2], "RPBE": [0.47, 0.47, 10.8, 11.5, 12.0], "log10_prefactor": 15.7}], "acac*": [{"step": "acac* → CH3C(O)CHC(CH2)O* + H*", "values": "as above"}, {"step": "acac* + H2O* → Hacac* + OH*", "values": "as above"}, {"step": "acac* + O* → CH3C(O)CHC(CH2)O* + OH*", "rev-vdW-DF2": [0.14, 1.26, 0.3, 2.5, 4.1], "r²SCAN+rVV10": [0.08, 1.33, -0.5, 1.9, 3.6], "optB88-vdW": [0.2, 1.14, 1.6, 3.6, 5.0], "RPBE": [0.19, 1.04, 2.6, 4.4, 5.7], "bonds_at_the_saddle": "C–H 1.46 Å, H–O 1.19 Å", "log10_prefactor": 13.6}]}, "the_precursor_alone": {"about": "One dose and purge of the precursor on the clean face at 400 °C, in rev-vdW-DF2's simulation.", "gases_given_off_less_taken_up_per_nm2": {"H2(g)": 15, "CO(g)": 12, "MoO2(acac)2(g)": -2.1}, "left_on_each_nm2": {"C*": 5.3, "C2*": 1.9, "O*": 0.85}, "one_of_its_routes": "MoO2(acac)2(g) → Mo(s) + 6 CO(g) + 7 H2(g) + 4 C*", "steps": [{"step": "MoO2(acac)2(g) → MoO2(acac)2*", "values": "as above"}, {"step": "MoO2(acac)2* → MoO2(acac)* + acac*", "values": "as above"}, {"step": "MoO2(acac)* → MoO(acac)* + O*", "values": "as above"}, {"step": "MoO(acac)* → MoO* + acac*", "values": "as above"}, {"step": "acac* → CH3C(O)CHC(CH2)O* + H*", "times": "2", "values": "as above"}, {"step": "CH3C(O)CHC(CH2)O* → CH2C(O)CHC(CH2)O* + H*", "times": "2", "values": "as above"}, {"step": "CH2C(O)CHC(CH2)O* → CH2C(O)CHC(CH)O* + H*", "times": "2", "values": "as above"}, {"step": "CH2C(O)CHC(CH)O* → CH2C(O)CHC(C)O* + H*", "times": "2", "values": "as above"}, {"step": "CH2C(O)CHC(C)O* → CH2C(O)CC(C)O* + H*", "times": "2", "values": "as above"}, {"step": "CH2C(O)CC(C)O* → CHC(O)CC(C)O* + H*", "times": "2", "values": "as above"}, {"step": "CHC(O)CC(C)O* → CC(O)CC(C)O* + H*", "times": "2", "values": "as above"}, {"step": "CC(O)CC(C)O* → CC(C)O* + CCO*", "times": "2", "values": "as above"}, {"step": "CC(C)O* → CCO* + C*", "times": "2", "values": "as above"}, {"step": "CCO* → CO* + C*", "times": "4", "rev-vdW-DF2": [0.04, 0.85, 4.3, 5.8, 6.9], "r²SCAN+rVV10": [0.06, 0.98, 2.9, 4.7, 6.0], "optB88-vdW": [0.04, 0.85, 4.3, 5.8, 6.9], "RPBE": [0.0, 0.85, 4.3, 5.9, 6.9], "bonds_at_the_saddle": "C–C 1.98 Å", "log10_prefactor": 13.3}, {"step": "MoO* → Mo(s) + O*, as at a kink, with no saddle by assumption", "values": "as above"}, {"step": "C* + O* → CO*", "times": "2", "rev-vdW-DF2": [1.35, 1.9, -6.9, -3.4, -0.9], "r²SCAN+rVV10": [1.5, 2.06, -8.6, -4.8, -2.1], "optB88-vdW": [1.36, 1.9, -6.9, -3.4, -0.9], "RPBE": [1.21, 1.83, -6.2, -2.8, -0.4], "bonds_at_the_saddle": "C–O 1.81 Å", "log10_prefactor": 13.3}, {"step": "CO* → CO(g)", "times": "6", "rev-vdW-DF2": [2.23, 2.23, -7.3, -3.2, -0.4], "r²SCAN+rVV10": [2.42, 2.42, -9.3, -4.9, -1.8], "optB88-vdW": [2.12, 2.12, -6.1, -2.3, 0.4], "RPBE": [1.59, 1.59, -0.5, 2.4, 4.4], "log10_prefactor": 16.4}, {"step": "2 H* → H2*", "times": "7", "rev-vdW-DF2": [1.09, 1.13, 1.6, 3.8, 5.3], "r²SCAN+rVV10": [1.22, 1.23, 0.1, 2.6, 4.3], "optB88-vdW": [1.1, 1.15, 1.4, 3.6, 5.1], "RPBE": [1.1, 1.13, 1.5, 3.7, 5.2], "bonds_at_the_saddle": "H–H 1.11 Å", "log10_prefactor": 13.7}, {"step": "H2* → H2(g)", "times": "7", "rev-vdW-DF2": [0.44, 0.44, 10.3, 11.0, 11.5], "r²SCAN+rVV10": [0.57, 0.57, 8.9, 9.9, 10.5], "optB88-vdW": [0.41, 0.41, 10.6, 11.3, 11.8], "RPBE": [0.27, 0.27, 12.1, 12.5, 12.8], "log10_prefactor": 14.9}]}, "by_thermodynamics": {"about": "Each reactant's most favourable overall reaction by itself or with the film, whatever its rate, among the calculated solids and this network's gases, by rev-vdW-DF2's free energy at 300 °C.", "MoO2(acac)2": {"reaction": "22 Mo(s) + MoO2(acac)2(g) → 10 Mo2C(s) + 3 MoO2(s) + 7 H2(g)", "electronic energy, and free energy at 200, 300 and 400 °C with each gas at 1 bar, in eV": {"rev-vdW-DF2": [-9.83, -14.19, -14.71, -15.26], "r²SCAN+rVV10": [-9.15, -13.51, -14.02, -14.58], "optB88-vdW": [-9.86, -14.22, -14.74, -15.29], "RPBE": [-4.79, -9.15, -9.66, -10.22]}, "agreement": "The functionals agree on the sign at 300 °C, where they differ by up to 5.08 eV, or 38% of its mean size."}, "H2O": {"reaction": "1/2 Mo(s) + H2O(g) → 1/2 MoO2(s) + H2(g)", "electronic energy, and free energy at 200, 300 and 400 °C with each gas at 1 bar, in eV": {"rev-vdW-DF2": [-0.71, -0.67, -0.63, -0.59], "r²SCAN+rVV10": [-0.76, -0.72, -0.67, -0.63], "optB88-vdW": [-0.9, -0.86, -0.81, -0.77], "RPBE": [-0.23, -0.19, -0.15, -0.11]}, "agreement": "The functionals agree on the sign at 300 °C, where they differ by up to 0.66 eV, or 117% of its mean size."}}, "decomposition_in_the_gas": {"method": "Single points in Gaussian bases in our DFT code, on PBE0-D3(BJ) structures, for the single steps that a search with the learned potential OrbMol-v2 found likeliest. Saddles have transition-state theory's rates, and bonds that break without one a ceiling, from rejoining at every collision. The rates are for 10 Pa of the vapour in 100 Pa of N2, and are forward ones alone, so less is lost where the products rejoin. Surfaces, chains and routes of several steps aren't counted, and can be far faster. Against 5 measured rates of silanes' and aluminium alkyls' eliminations at high pressure, the rates were off by a mean factor of 18.1 in ωB97M-V, 19.8 in PBE0-D3(BJ) and 86.0 in r²SCAN-D4. As free-energy barriers, in ωB97M-V, 8 differences between them of over 0.2 eV (0.68 on average) were 29% off, and 100% had the right sign. So ωB97M-V missed our pass mark (tenfold, with differences under 50% off and 85% right in sign). No transition metal's rate was checked, nor the slowing at low pressure. These rates aren't in the simulation.", "MoO2(acac)2": {"fastest_at_400_°C": "MoO2(acac)2 → MoO2(CH3C(O)CHC(CH2)O) + Hacac", "log10 of the calculated channels' forward rate per second at 200, 300 and 400 °C": {"ωB97M-V": [-7.6, -4.1, -1.4], "PBE0-D3(BJ)": [-6.2, -2.9, -0.6], "r²SCAN-D4": [-5.9, -2.7, -0.4], "ωB97M(2)": [-8.1, -4.5, -2.0], "CCSD(T)": [-8.0, -4.4, -1.9]}}, "H2O": {"fastest_at_400_°C": "H2O → OH + H", "log10 of a ceiling on the calculated channels' forward rate per second at 200, 300 and 400 °C": {"ωB97M-V": [-45.4, -36.0, -29.4], "PBE0-D3(BJ)": [-44.1, -35.0, -28.5], "r²SCAN-D4": [-44.1, -34.9, -28.5], "ωB97M(2)": [-45.7, -36.3, -29.6], "CCSD(T)": [-45.7, -36.3, -29.6]}}}}, "simulated_growth": {"about": "Simulated every 25 °C. Growth is the metal's atoms a nm² in the last cycle, and counts from 0.15. It's unlimited, as in chemical vapour deposition, if it's over 30 or if a dose of the precursor by itself still deposits over a quarter as much after 200 to 1,900 s of it, on the shared steps, which lack any traps or routes that this cycle's add. That deposit may then still be changing, by tenfold or more. What one reactant deposits otherwise is named at about that share, and etching is a net loss of the metal. Such rates assume an endless supply of gas. Self-limited growth needn't be saturated, since the cycle may clear the residues that stop a reactant by itself. A window is where growth is self-limited, the metal's share of the deposit is within 9 at.% of the film's, the precursor doesn't go on depositing with its residues, and no foreign solid is named. One is named only if it's favoured at the end of every dose (in unlimited growth, of the precursor's), among the elements and the incomplete set of compounds, nearly all binary, that were calculated. The face also has to hold over one atom a nm² of each of its foreign elements, even if only in whole ligands, so a solid may be favoured within a window too. Of several, the one that gains most for each of its atoms is named, though another may be more stable. Wherever growth passed those tests as self-limited, up to five cycles were also run with the precursor's dose 100 times as long, and likewise with that of any co-reactant with Al or Zn. The precursor's part of a deposit is its metal, and that co-reactant's is all the rest. Unless that part was then under 4.5 atoms a nm², or under 7.5 times the usual growth, whole runs followed with the dose 10 and 100 times as long, and one that swings gives its mean. A rise from one length to the next is steep if each usual dose's length adds over 0.15 atoms a nm², and over a quarter of the usual growth. Growth doesn't count as self-limited where that part passes 45 atoms a nm² (80 for the precursor on a metal, with a co-reactant of Si or B, or with one of Al or Zn where the precursor alone deposits under 0.15) with or after a steep rise, even if it then levels off. Where the hundredfold dose gave under 45, but over 13.5 and over 22.5 times the usual growth, a dose 1,000 times as long was run too, which counts only if its own rise is steep. All those runs start from the clean face, which a longer dose can poison sooner, so a rise can be missed. The amounts are given up to 400 °C, and not for the further runs. All four functionals put every checked deposition from a halide, a carbonyl or RuO4 too far uphill, by about half of its enthalpy's mean size, so a lack of growth, or etching, may be false even where they agree.", "doubt": "In the model all sites are alike, and each fragment and top has the best place that was found, so on this face every site can act as the step's edge, and the terraces have no paths of their own. As the precursor lands, a ligand already lets go of much of its hold on the metal, so its binding includes that, and its first barriers aren't those of the whole molecule. Whether a search finds such a form is partly chance, and can make similar precursors' binding differ by over 2 eV. The precursor's carbon has no sink in the model's main runs, so any that stays shuts the face, and limits the growth by assumption. A lack of deposition by the precursor alone, or a window's upper end, is therefore no sign that it's stable. In the other limit, if its carbon can also become graphite with no barrier, which may be too easy, the precursor alone first goes on depositing at 500 °C in rev-vdW-DF2. Only bare C atoms and chains become graphite, so any other fragments can jam the face, and delay that by over 100 K. Near or below the simulated amounts of C* and O*, DFT's layers rebuild the face or react, so their saturation is unsure, and a real face may go on reacting.", "rev-vdW-DF2": {"outcomes": {"50 to 250 °C": "no growth of Mo, with solid C favoured", "275 to 650 °C": "no growth of Mo, with solid MoO2 favoured"}, "°C": [100, 150, 200, 250, 300, 350, 400], "Mo in a cycle": [0, 0, 0, 0, 0, 0, 0], "Mo from the precursor alone, with no sink for its carbon": [0, 0, 0, 0, 0.022, 0, 0], "Mo from the precursor alone, if its residues can form solids, and its carbon graphite, with no barrier": [0, 0, 0, 0, 0, 0, 0], "C left in broken ligands by its first dose": [9.3, 8.4, 9.2], "at_400_°C_where_the_cycles_give_no_growth": {"left_on_each_nm2": {"O*": 22}}}, "r²SCAN+rVV10": {"outcomes": {"50 to 250 °C": "no growth of Mo, with solid C favoured", "275 to 650 °C": "no growth of Mo, with solid MoO2 favoured"}, "°C": [100, 150, 200, 250, 300, 350, 400], "Mo in a cycle": [0, 0, 0, 0, 0, 0, 0], "Mo from the precursor alone, with no sink for its carbon": [0, 0, 0, 0, 0, 0.015, 0], "Mo from the precursor alone, if its residues can form solids, and its carbon graphite, with no barrier": [0, 0.0065, 0.0052, 0, 0, 0, 0], "C left in broken ligands by its first dose": [10, 8.7], "at_400_°C_where_the_cycles_give_no_growth": {"left_on_each_nm2": {"O*": 22}}}, "optB88-vdW": {"outcomes": {"50 to 225 °C": "no growth of Mo, with solid C favoured", "250 to 650 °C": "no growth of Mo, with solid MoO2 favoured"}, "°C": [100, 150, 200, 250, 300, 350, 400], "Mo in a cycle": [0, 0, 0, 0, 0, 0, 0], "Mo from the precursor alone, with no sink for its carbon": [0, 0, 0, 0, 0.019, 0, 0], "Mo from the precursor alone, if its residues can form solids, and its carbon graphite, with no barrier": [0, 0, 0, 0, 0, 0, 0], "C left in broken ligands by its first dose": [8.2, 8.5], "at_400_°C_where_the_cycles_give_no_growth": {"left_on_each_nm2": {"O*": 22}}}, "RPBE": {"outcomes": {"50 to 125 °C": "no growth of Mo, with solid Mo2C favoured", "150 to 300 °C": "no growth of Mo, with solid C favoured", "325 to 550 °C": "no growth of Mo", "575 to 650 °C": "etching"}, "°C": [100, 150, 200, 250, 300, 350, 400], "Mo in a cycle": [0, 0, 0, 0, -0.012, 0, 0], "Mo from the precursor alone, with no sink for its carbon": [0, 0, 0, 0, 0, 0.016, 0], "Mo from the precursor alone, if its residues can form solids, and its carbon graphite, with no barrier": [0, 0, -0.0098, 0, 0, 0, 0.12], "still_changing_in_the_last_cycle": "325 °C", "C left in broken ligands by its first dose": [8.9, 10, 9.9, 9.8, 7.7, 6.8, 6.1], "at_400_°C_where_the_cycles_give_no_growth": {"left_on_each_nm2": {"MoO3*": 3.4, "O*": 2.8}}}, "rev-vdW-DF2, if every adsorbate crowds every other": {"50 °C": "no growth of Mo, with solid MoC favoured", "75 to 275 °C": "no growth of Mo, with solid C favoured", "300 to 450 °C": "no growth of Mo, with solid MoO2 favoured", "475 °C": "self-limited growth, with solid C favoured", "500 to 650 °C": "no growth of Mo, with solid MoO2 favoured"}}, "one_simulated_cycle": {"about": "Cycle 100 of rev-vdW-DF2's simulation at 400 °C, on each nm². Only the largest amounts are given.", "doses": [{"dose": "MoO2(acac)2", "gases_given_off_less_taken_up": {}, "left_after_its_purge": {"O*": 22}}, {"dose": "H2O", "gases_given_off_less_taken_up": {}, "left_after_its_purge": {"O*": 22}}]}, "simulated_window_up_to_400_°C": {"rev-vdW-DF2": "none", "r²SCAN+rVV10": "none", "optB88-vdW": "none", "RPBE": "none", "agreement": "No functional has one.", "rev-vdW-DF2, if every adsorbate crowds every other": "none"}}